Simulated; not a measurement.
{"formula": "CuVO3F", "space_group": "P-1", "property": "effective masses", "method": {"name": "r²SCAN without spin–orbit coupling or phonons, as the bare bands' conductivity masses, averaged over each edge's carriers at 300 K", "program": "The DFT code and BoltzTraP2 26.3.1", "known_error": "We have no test on magnets or on bands as narrow as its electrons' and holes', whose masses depend strongly on the functional, and whose real carriers often hop as small polarons."}, "notes": ["A carrier's mass is the harmonic mean over directions.", "The distance to the next band is the least at one k-point, among the states within 0.1 eV of the edge.", "The moments are held in their order, which a real crystal may have lost at 300 K. Another order, even of nearly the same energy, can halve or double a heavy mass.", "Coordinates of k are in the reciprocal axes of the conventional cell.", "The remaining notes are on the crystal's structure and ground state.", "r²SCAN can choose the wrong magnetic order, or give one to a crystal that really has none."], "caution": "Some of these results are doubtful; see the notes after them.", "structure": {"cell": {"a": 3.514, "b": 6.377, "c": 6.368, "alpha": 67.47, "beta": 87.75, "gamma": 83.04}, "sites": [["Cu", "2i", 0.2161, 0.3448, 0.2054], ["V", "2i", 0.2419, 0.1676, 0.7871], ["O", "2i", 0.1869, 0.3941, 0.887], ["O", "2i", 0.2224, 0.3075, 0.513], ["O", "2i", 0.2527, 0.9157, 0.1448], ["F", "2i", 0.312, 0.8576, 0.7415]], "relaxed_in": "r²SCAN", "starting_structure": "a calculated one from the Open Quantum Materials Database"}, "values": {"electron_mass_mₑ": 3.2, "electron_masses_by_direction_mₑ": {"at 14° from [1−10]": 1.2, "at 11° from [101]": 12, "at 6° from [11−1]": 21}, "electron_density_of_states_mass_mₑ": 7.4, "effective_density_of_conduction_states_at_300_K_per_cm3": 5e+20, "conduction_bottom_at": "Γ", "distance_to_the_next_conduction_band_of_its_spin_eV": 0.7, "hole_mass_mₑ": 4.8, "hole_masses_by_direction_mₑ": {"at 14° from [110]": 2.1, "at 8° from [10−1]": 12, "at 9° from [1−11]": 19}, "hole_density_of_states_mass_mₑ": 15, "effective_density_of_valence_states_at_300_K_per_cm3": 1.4e+21, "valence_top_at": "near k = (0.5, 0.27, −0.29)", "distance_to_the_next_valence_band_of_its_spin_eV": 0.03}, "ground_state": {"method": "r²SCAN", "program": "dft", "energy_above_hull_meV_per_atom": 0, "magnetic_order": "antiferromagnetic"}, "notes_on_the_results": {"notes": ["HSE06 puts the conduction bottom at zone-boundary point k = (0, 0, 0.5), so the electrons' masses may differ from these.", "The gap of these bands, 1.43 eV, is well under HSE06's, 3.41, but HSE06 can overstate the gaps of such compounds, so either may be the nearer.", "The remaining notes are on the crystal's structure and ground state.", "Without a U, the gap in r²SCAN of a compound with moments on an open d shell can be several times too narrow."]}, "run_times": {"this_property": ["r²SCAN single point with band energies, 6 runs (12 atoms, 324 k-points, spin-polarised): from 24 s (bands at 2 k-points) to 66 s (bands at 320 k-points) on 16 vCPUs (AMD EPYC), summing to 4.5 min.", "BoltzTraP2, band interpolation and Boltzmann transport (12 atoms, 8 bands, 749 irreducible k-points): 20 s on 4 vCPUs (AMD EPYC).", "Together these used 73 vCPU-minutes."]}}